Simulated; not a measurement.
{"step": "PF2O* → PFO* + F*", "face": "Ir(111)", "about": "Part of a network of reactions for the thermal atomic layer deposition of Ir on itself. The slab was cut from the crystal at rev-vdW-DF2's lattice (a = 3.859 Å), and is 11.1 Å thick, with its lowest 67% of atoms held. In rev-vdW-DF2's tests of this slab with Cl, CO and an adatom, a finer k-mesh than the energies' moved an energy of adsorption by up to 0.02 eV (1.0%), a wider cell (where the site was the same) by 0.05 eV (2.3%), and more held layers by 0.06 eV (2.9%), where the percentages are of those energies' mean size.", "method": "Plane-wave PAW DFT in our DFT code. rev-vdW-DF2 made the structures and vibrations, from starts that learned potentials proposed, and r²SCAN+rVV10, optB88-vdW and RPBE are single points on those structures. optB88-vdW is close kin to rev-vdW-DF2, so their agreement shows little, and RPBE has no dispersion, so it binds large fragments too weakly. A star marks what is adsorbed. Each fragment is alone in its cell on a clean face, where a film that grows is crowded and rough. Energies are electronic, with no zero-point energy unless they say so. The slab is Ir96, with its lowest 64 atoms held, in a cell of 1.03 nm² by 27.5 Å, with a dipole correction. Its k-mesh is 2×2 shifted for structures and 3×3 shifted for energies, which are extrapolated from a Gaussian smearing of 0.2 eV. Each energy had a search for lower electronic states. rev-vdW-DF2's also tested for a magnet, and the other methods have spin only where it found one. Wavenumbers are with the slab held still, so by the reduced mass the stretch of a bond to one of its atoms is too low, by up to about half where that atom is much the lighter. Reactants and products are each at their lowest found, and apart, from runs that aren't among those timed here. Atoms count as bonded within 1.22 times the sum of their covalent radii plus 0.1 Å, and hollows of different stacking aren't told apart.", "search": "The learned potential PET-MAD began 18 scans and 40 guesses with the bonds half made, and refined the lowest, which it also tried at 24 other places. Another learned potential climbed from 32 copies of the lowest tops. DFT tried 4 of the lowest paths, and a lower one may exist. Moves between sites and conformers are taken to be faster than the step. One calculator jumped between all these structures, which is the likely cause of any warning on its trajectory's energy.", "known_errors": ["Against 15 barriers of small molecules on Ru, Rh, Ir and NiAl, derived from measurements (three are those of functionals that match molecular beams, one of them RPBE), the mean absolute error was 0.41 eV (46% of the mean size) in rev-vdW-DF2, 0.50 (55%) in r²SCAN+rVV10, 0.35 (39%) in optB88-vdW and 0.16 (18%) in RPBE. On average rev-vdW-DF2 put the 7 from the gas 0.56 eV (77%) too low, the 5 splittings on the surface 0.29 eV (31%) too low and the 3 recombinations 0.28 eV (22%) too high. In rev-vdW-DF2, 29 differences between them of over 0.2 eV (0.87 on average) were 58% off, and 86% had the right sign. So rev-vdW-DF2 missed our pass mark (0.2 eV and 25%, with differences under 50% off and 85% right in sign). RPBE met it. Trends between faces are barely tested. No measured case had a halogen, a precursor or a large ligand, or was on Mo or a silicide.", "A random 162 steps were searched again on PET-MAD alone, about three times as hard and from another seed. In rev-vdW-DF2 its top was over 0.1 eV lower (about 14% of a typical barrier) in 24, and that much higher in 11. Only 10 of the lower ones were converged saddles that lead to the products, and those were at most 0.5 eV lower.", "As a test of the program alone, VASP made r²SCAN+rVV10 single points on the same structures for 1099 steps of smaller fragments without spin. Its barriers differed from our DFT code's by a mean 0.004 eV (0.6% of their mean size), and by at most 0.03."], "outcome": "The top is a saddle that was converged on DFT's forces, with a negative curvature along its mode. DFT relaxations from its two sides gave the structures before and after it. Those could stop at 0.05 eV/Å, so either may be a shelf and no true minimum.", "top_above_the_reactants_eV": {"rev-vdW-DF2": 1.39, "r²SCAN+rVV10": 1.49, "optB88-vdW": 1.42, "RPBE": 1.52, "range": "0.13 eV, 9% of their mean size (0.10 eV without RPBE)"}, "reaction_energy_eV": {"rev-vdW-DF2": 0.69, "r²SCAN+rVV10": 0.71, "optB88-vdW": 0.73, "RPBE": 0.72, "range": "0.04 eV, 6% of their mean size (0.04 eV without RPBE)", "signs": "agree"}, "rates": {"about": "By transition-state theory, at kT/h over the highest in free energy of the top and the two sides, with no tunnelling, diffusion or count of equivalent paths. Where two fragments meet, a constant is per site, and is to be multiplied by both coverages. The adsorbate's atoms vibrate harmonically on a rigid slab, with imaginary modes and those under 50 cm⁻¹ raised to that, which understates the entropy of what is loosely bound.", "°C": [200, 300, 400], "forward": {"rev-vdW-DF2_zero_point_change_to_the_top_eV": -0.05, "rev-vdW-DF2_prefactor_over_the_top_at_300_°C_per_s": "6.0e+12", "log10_rate_constant_per_s": {"rev-vdW-DF2": [-1.6, 1.0, 2.8], "r²SCAN+rVV10": [-2.6, 0.1, 2.0], "optB88-vdW": [-1.9, 0.7, 2.5], "RPBE": [-2.9, -0.1, 1.8], "range": [1.3, 1.1, 1.0], "range_without_RPBE": [1.0, 0.9, 0.8]}}, "backward": {"rev-vdW-DF2_zero_point_change_to_the_top_eV": -0.01, "rev-vdW-DF2_prefactor_over_the_top_at_300_°C_per_s": "5.2e+12", "log10_rate_constant_per_s": {"rev-vdW-DF2": [5.3, 6.6, 7.5], "r²SCAN+rVV10": [4.4, 5.9, 6.9], "optB88-vdW": [5.4, 6.7, 7.6], "RPBE": [4.3, 5.8, 6.8], "range": [1.1, 0.9, 0.8], "range_without_RPBE": [1.0, 0.8, 0.7]}}}, "in_rev-vdW-DF2": {"apart": {"PF2O*": "O to 1 Ir; P to 2 Ir", "F*": "F to 1 Ir", "PFO*": "O to 1 Ir; P to 3 Ir"}, "along_the_path": {"before": {"eV_against_the_top_on_the_structures_mesh": -1.37, "parting_P2–F4_Å": 1.58, "bonded": "O to 1 Ir; P to 2 Ir"}, "top": {"eV_against_the_top_on_the_structures_mesh": 0.0, "parting_P2–F4_Å": 2.41, "bonded": "O to 1 Ir; P to 3 Ir; F to 1 Ir"}, "after": {"eV_against_the_top_on_the_structures_mesh": -0.7, "parting_P2–F4_Å": 3.43, "bonded": "O to 1 Ir; P to 3 Ir; F to 1 Ir"}}, "at_the_top": {"bonds_to_the_slab_Å": {"O1–Ir(s)": [2.19], "P2–Ir(s)": [2.18, 2.69, 2.9], "F4–Ir(s)": [2.04]}, "own_bonds_Å": {"O1–P2": 1.53, "P2–F3": 1.57}, "bader_charge_e": -0.54, "bader_charges_e": {"O1": -1.25, "P2": 2.1, "F3": -0.78, "F4": -0.6}, "work_function_eV": {"clean": 5.75, "with_it": 5.97}, "d_band_centre_of_the_bonded_atoms_when_clean_eV": -2.13, "largest_move_of_a_slab_atom_Å": 0.1, "wavenumbers_cm-1": "221i 90 119 133 150 193 265 301 413 472 851 1034", "structure_Å": "O1 0.00 0.00 2.18; P2 0.68 -1.35 1.97; F3 0.83 -2.02 3.38; F4 2.66 0.03 2.07; Ir(s) -0.02 0.37 0.03; Ir(s) -1.36 -2.08 0.05; Ir(s) 1.43 -2.10 0.07; Ir(s) 2.80 0.31 0.06"}}, "run_times": ["a search for a fragment's poses with the learned potential PET-MAD (100 atoms): 837 s on 16 vCPUs (AMD EPYC).", "a search for a step's saddles with the learned potential PET-MAD (100 atoms): 759 s on 16 vCPUs (AMD EPYC).", "rev-vdW-DF2 search for a saddle and its ends in our DFT code, with the learned potential PET-MAD choosing the steps, 2 runs (100 atoms): 719 to 1,608 s each on 16 vCPUs (AMD EPYC).", "rev-vdW-DF2 relaxation of a slab in our DFT code (96 atoms): 58 s on 16 vCPUs (AMD EPYC).", "rev-vdW-DF2 single point on a slab in our DFT code, with a search for lower electronic states, 3 runs (96 to 100 atoms): 30 to 543 s each on 16 vCPUs (AMD EPYC).", "r²SCAN+rVV10 single point on a slab in our DFT code, with a search for lower electronic states, 2 runs (96 to 100 atoms): 206 to 403 s each on 16 vCPUs (AMD EPYC).", "optB88-vdW single point on a slab in our DFT code, with a search for lower electronic states, 2 runs (96 to 100 atoms): 52 to 124 s each on 16 vCPUs (AMD EPYC).", "RPBE single point on a slab in our DFT code, with a search for lower electronic states, 2 runs (96 to 100 atoms): 39 to 73 s each on 16 vCPUs (AMD EPYC).", "searches for saddles and their ends with a learned potential, and not DFT (100 atoms): 17 s on one shared H100.", "rev-vdW-DF2 force constants of an adsorbate by finite differences in our DFT code (100 atoms): 647 s on 16 vCPUs (AMD EPYC)."]}